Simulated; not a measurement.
{"stack_from_the_bottom_up": "IrAl(110) | about 7.5 C atoms per nm² | IrAl(110)", "subject": "The electrical resistance and the adhesion of a join that holds foreign atoms, such as an etch, a precursor or the air leaves, as at the floor of a via in a chip's wiring.", "series": ["Conductors on both sides of about 7.5 C atoms per nm² (what changes is the conductor)", "About 7.5 foreign atoms per nm² between two crystals of IrAl(110) (what changes is their element)"], "method": {"structure": "Plane-wave PAW r²SCAN in our DFT code, at 0 K, with a smooth cutoff centred on 570 eV and no spin–orbit coupling. The slab has 111 atoms and 63 Å², with vacuum beyond it and a dipole correction. Its crystals share one plane lattice, at which each bulk was relaxed along the normal. Each lead's outer planes keep that bulk's spacing, and the upper ones move as one block. The rest was relaxed with 12 k-points in the plane and 0.2 eV of Gaussian smearing, without spin.", "search": "The learned potentials PET-MAD-XS and PET-MAD proposed forms, in 1,845 relaxations and short anneals. Those varied each crystal's translation and twin, the foreign atoms' places, those of a compound's unlike atoms, and the number of each lead's atoms at its face (by whole formula units), which come from or go to its bulk. The first, independent searches ended 0.01, 0.02, 0.10 and 0.22 J/m² over PET-MAD's lowest, and others went on from their forms, so a lower one may well exist. r²SCAN relaxed 14 forms, and the lowest that kept both leads' crystals whole is given. The faces, their orientation and the repeat were chosen, and the foreign atoms were kept at the join and from forming a gas's molecules, so their loss wasn't tried.", "resistance": "Landauer transmission at zero bias between two semi-infinite perfect crystals, from plane-wave PAW DFT in our DFT code, in r²SCAN, PBEsol, LAK (the meta-GGA of Lebeda, Aschebrock and Kümmel) and PBEsol+SOC (with spin–orbit coupling), all on one structure. The junction's potential comes from a slab of 211 atoms, with about 15 Å or more of each crystal, k-points that span 38 Å or more, a Gaussian smearing of 0.1 eV and no search for lower electronic states. Each crystal's potential comes from a bulk run of its own. The plane waves fade out smoothly around 570 eV in r²SCAN, 390 eV in PBEsol, 570 eV in LAK and 390 eV in PBEsol+SOC. The conductance per area, G, is averaged over the electrons' energies at 300 K, with the atoms at rest, and is summed over 1,073 inequivalent k-points in r²SCAN, which the program refined. With G₁ and G₂ the perfect crystals' ballistic conductances, the specific resistance is 1/G − (1/G₁ + 1/G₂)/2, a formula that takes the arriving electrons' directions to be randomised. 1 fΩ m² is 10⁻¹⁵ Ω m².", "adhesion": "The work of separation is the least that was found for a cut at the join, with the foreign atoms free to take any place on either face, so a fast crack may need more. The leads' atoms only relax after each such move, though that can rebuild a face. None comes from or goes to the bulk on parting, so the faces keep any vacancies of the join. The potentials relaxed 805 partings, and r²SCAN their best 6. Those came from two independent searches, whose works differed by 0.16 J/m² (5.4%). They tried other places for the foreign atoms only in cuts that ran among them or within about a plane of the nearest, though then from any depth, and only relaxed the other cuts. Each half keeps the stack's plane lattice, and was shaken and relaxed by r²SCAN, with no other search for reconstructions. The energies are single points with 26 k-points and 0.15 eV of smearing, extrapolated to none, each with a search for lower electronic states, which tries other magnetic orders in r²SCAN only. PBEsol and RPBE use r²SCAN's structures, scaled evenly to their own mean volume of the two leads."}, "checks_and_errors": {"resistance": "This method missed its lab check. On sharp joins of 27 pairs of elemental metals, the main method differed from the resistances measured in cold, mostly sputtered multilayers by a factor of 1.8 on average, with 16 too high, and several off by over threefold. A magnet counted by a quarter of the sum of its two spins' resistances. Without the 4 pairs that mix most in those samples the mean factor was 1.6. Where two pairs' measurements differ by over 75%, it ordered them rightly 83% of the time. Through a layer of h-BN it was many orders of magnitude under the one measurement, whose transferred sheet may not have been in clean contact. We found no usable measurement for a conducting liner, a residue or a compound's join. As a second code, SIESTA with TBtrans repeated 88 of our smaller junctions in PBEsol, on the same structures and by the same formula. Of those, 53 had a liner or residue, and 81 were drawn at random. It gave no result on 2 more. It hadn't finished 2 more. Our DFT code's whole resistance differed from SIESTA's by a median 1.9%, and by at most 17%.", "adhesion": "Works of adhesion missed our lab check, on 12 similar pairs, nearly all with Cu. Clean cells at 0 K differed from the measurements, most of which were made hot, by 99% of their size on average (10 too high).", "our_tests_of_these_stacks": "In 12 stacks, longer leads with refined k-points moved the resistance by under 4%, but by 9% through graphene. In eight, denser k-points moved the work by under 1%. The structure is far less sure. Nearly tied forms have differed twofold in resistance. In ten such joins a repeat of 1.6 to 2 times the area, with nearly the same amount, changed the resistance by a median 11% and by up to 33%. It changed the work by a median 11% and by up to 43%, except that the weakest join's doubled. Those changes include any misses of the searches. In 12 drawn at random, a search of twice the effort from another seed ended over 0.01 J/m² lower twice and higher twice, by up to 0.09 J/m² (about 4% of a typical work). ", "limits": "A join with foreign atoms is in the lowest form that was found with the conductors' faces free to rearrange, and not as a process would leave it. Leads of one conductor are aligned or twinned, so their clean join has no ordinary grain boundary and little or no resistance, whereas two conductors' has its own. The repeat is too small for wide islands. Semilocal functionals can make an oxide or a halide conduct too well."}, "layers_in_r²SCAN": {"lower IrAl": {"crystal": "CsCl type", "surface_cells": 5, "principal_strains_in_the_plane_percent": [0.0, 0.0], "strain_along_the_normal_percent": 0.0}, "C": {"atoms": {"C": 5}, "atoms_per_nm2": 7.9, "range_of_their_heights_A": 1.46}, "upper IrAl": {"crystal": "CsCl type", "surface_cells": 5, "principal_strains_in_the_plane_percent": [0.0, 0.0], "strain_along_the_normal_percent": 0.0, "least_angle_between_its_closest_rows_and_those_of_the_crystal_below_deg": 0}, "the_conductor's_atoms_at_the_join_beyond_two_perfect_faces": 6}, "resistance": {"by_method": {"r²SCAN": {"specific_resistance_fOhm_m2": 6.0, "conductance_per_fOhm_m2": 0.1082, "perfect_crystal's_ballistic_conductance_per_fOhm_m2": 0.309, "percent_of_channels_reflected": 64.9, "program's_estimate_of_the_k_sum's_error_in_the_conductance_percent": 0.9}, "PBEsol": {"specific_resistance_fOhm_m2": 5.34, "conductance_per_fOhm_m2": 0.1184, "perfect_crystal's_ballistic_conductance_per_fOhm_m2": 0.321, "percent_of_channels_reflected": 63.2, "change_in_the_resistance_on_every_other_k_point_percent": 3.5}, "LAK": {"specific_resistance_fOhm_m2": 7.5, "conductance_per_fOhm_m2": 0.09055, "perfect_crystal's_ballistic_conductance_per_fOhm_m2": 0.282, "percent_of_channels_reflected": 67.9, "change_in_the_resistance_on_every_other_k_point_percent": 3.0}, "PBEsol+SOC": {"specific_resistance_fOhm_m2": 6.45, "conductance_per_fOhm_m2": 0.1023, "perfect_crystal's_ballistic_conductance_per_fOhm_m2": 0.301, "percent_of_channels_reflected": 66.0, "change_in_the_resistance_on_every_other_k_point_percent": 0.6}}, "range_across_methods_as_percent_of_their_mean": 34.2, "what_it_adds_to_a_via_of_10_by_10_nm_in_r²SCAN_ohm": 60.0}, "adhesion": {"the weakest cut": {"work_of_separation_J_m2": {"r²SCAN": 2.98, "PBEsol": 3.21, "RPBE": 2.31}, "C_atoms_on_each_half": {"lower": 0, "upper": 5}, "outer_layers_of_each_relaxed_half_ending_at_its_face": {"lower": "5 Al + 5 Ir / 5 Al + 5 Ir", "upper": "5 Al + 5 Ir / 3 Al + 3 Ir / 5 C"}, "work_functions_of_the_parted_faces_in_r²SCAN_eV": {"lower half": 5.11, "upper half": 4.85}}}, "other_low_forms": [{"r²SCAN_energy_over_the_given_form_J_m2": 0.02, "r²SCAN_specific_resistance_fOhm_m2": 4.44}, {"r²SCAN_energy_over_the_given_form_J_m2": 0.051, "r²SCAN_specific_resistance_fOhm_m2": 4.84}], "with_copper_for_comparison": {"Cu(111) | about 7.5 C atoms per nm² | Cu(111)": {"specific_resistance_fOhm_m2": {"r²SCAN": 0.567, "PBEsol": 0.557, "LAK": 0.581}, "work_of_separation_J_m2": {"r²SCAN": 2.4, "PBEsol": 2.69, "RPBE": 1.56}}}, "bonds_and_charges_in_r²SCAN": {"C": {"its_atoms": {"C": {"atoms": 5, "mean_bader_charge_e": -0.69}}, "their_neighbours": {"C-C": {"shortest_A": 1.36, "within_1.82_A": {"for_each_atom": 1.6, "mean_A": 1.41}}, "C-Al": {"shortest_A": 1.98, "within_2.36_A": {"for_each_atom": 1.2, "mean_A": 2.12}}, "C-Ir": {"shortest_A": 2.04, "within_2.6_A": {"for_each_atom": 1.2, "mean_A": 2.17}}}, "the_leads'_atoms_within_its_range_of_heights": {"Al": {"atoms": 4, "mean_bader_charge_e": 2.28}, "Ir": {"atoms": 3, "mean_bader_charge_e": -2.28}}, "the_leads'_atoms_that_it_touches_beyond_that_range": {"Al": {"atoms": 2, "mean_bader_charge_e": 2.32}, "Ir": {"atoms": 5, "mean_bader_charge_e": -1.66}}}, "the leads' deeper relaxed planes": {"lower IrAl": {"Al": {"atoms": 10, "mean_bader_charge_e": 2.32}, "Ir": {"atoms": 10, "mean_bader_charge_e": -2.22}}, "upper IrAl": {"Ir": {"atoms": 10, "mean_bader_charge_e": -2.29}, "Al": {"atoms": 10, "mean_bader_charge_e": 2.33}}}, "net_bader_charge_e_per_nm2": {"C": -5.4}}, "notes": ["From the bottom up, the repeat's layers of atoms around the C are 5 Al + 5 Ir / 5 Ir + 4 Al / 5 C + 4 Al + 3 Ir (over 1.5 Å) / 5 Al + 5 Ir / 5 Al + 5 Ir, with 2.1, 2.0, 2.2 and 2.1 Å between their mean heights. Those foreign atoms have 4 bonds to each other. The plane there that the fewest bonds between the leads' atoms cross has 73% as many as in the lower crystal, counting a bond as fading from 2.67 to 2.98 Å.", "On parting, 1 Al of the leads moved by over 1 Å (up to 2.9), and the work includes whatever that rebuilding gains."], "structure": {"about": "The relaxed slab. Its first 20 atoms and its next 20 are perfect crystal, which the lower and the upper lead continue.", "cell_A": [[7.3328, 0.0, 0.0], [2.4443, 8.6418, 0.0], [0.0, 0.0, 35.0]], "atoms_A": [["Al", 7.333, 2.593, 8.617], ["Al", 2.444, 6.049, 8.617], ["Al", 2.444, 0.864, 8.617], ["Al", 4.889, 4.321, 8.617], ["Al", 7.333, 7.778, 8.617], ["Ir", 4.889, 1.728, 8.617], ["Ir", 7.333, 5.185, 8.617], ["Ir", 0.0, 0.0, 8.617], ["Ir", 2.444, 3.457, 8.617], ["Ir", 4.889, 6.913, 8.617], ["Al", 6.111, 0.864, 6.5], ["Al", 1.222, 4.321, 6.5], ["Al", 3.666, 7.778, 6.5], ["Al", 3.666, 2.593, 6.5], ["Al", 6.111, 6.049, 6.5], ["Ir", 3.666, 0.0, 6.5], ["Ir", 6.111, 3.457, 6.5], ["Ir", 8.555, 6.913, 6.5], ["Ir", 1.222, 1.728, 6.5], ["Ir", 3.666, 5.185, 6.5], ["Ir", 4.915, 1.711, 25.557], ["Ir", 4.915, 6.896, 25.557], ["Ir", 2.47, 3.439, 25.557], ["Ir", 2.47, 8.624, 25.557], ["Ir", 7.359, 5.168, 25.557], ["Al", 2.47, 0.847, 25.557], ["Al", 2.47, 6.032, 25.557], ["Al", 7.359, 2.575, 25.557], ["Al", 7.359, 7.76, 25.557], ["Al", 4.915, 4.304, 25.557], ["Ir", 6.137, 8.624, 27.674], ["Ir", 3.693, 5.168, 27.674], ["Ir", 1.248, 1.711, 27.674], ["Ir", 8.581, 6.896, 27.674], ["Ir", 6.137, 3.439, 27.674], ["Al", 3.693, 7.76, 27.674], ["Al", 1.248, 4.304, 27.674], ["Al", 6.137, 0.847, 27.674], ["Al", 6.137, 6.032, 27.674], ["Al", 3.693, 2.575, 27.674], ["Al", 3.66, 2.585, 15.007], ["Al", 5.958, 6.127, 14.974], ["Al", 6.186, 0.892, 14.972], ["Al", 8.541, 4.331, 14.959], ["Ir", 8.58, 6.891, 14.801], ["Ir", 1.244, 1.754, 14.945], ["Ir", 3.627, 5.117, 14.914], ["Ir", 3.828, 0.035, 14.932], ["Ir", 6.113, 3.523, 14.974], ["Al", 2.484, 6.057, 12.825], ["Al", 2.449, 0.831, 12.911], ["Al", 4.884, 4.334, 12.841], ["Al", 7.329, 7.792, 12.835], ["Al", 7.346, 2.586, 12.861], ["Ir", 7.32, 5.172, 12.825], ["Ir", 0.006, 0.007, 12.814], ["Ir", 2.431, 3.445, 12.801], ["Ir", 4.897, 6.917, 12.823], ["Ir", 4.898, 1.773, 12.841], ["Al", 1.215, 4.32, 10.722], ["Al", 3.67, 7.785, 10.723], ["Al", 3.668, 2.595, 10.72], ["Al", 6.101, 6.057, 10.737], ["Al", 6.127, 0.865, 10.743], ["Ir", 6.11, 3.455, 10.719], ["Ir", 8.551, 6.91, 10.724], ["Ir", 1.23, 1.724, 10.721], ["Ir", 3.662, 5.186, 10.712], ["Ir", 3.674, 0.016, 10.732], ["Ir", 8.565, 6.922, 19.263], ["Ir", 6.15, 3.497, 19.209], ["Ir", 3.763, 0.071, 19.302], ["Ir", 3.692, 5.181, 19.237], ["Ir", 1.351, 1.691, 19.124], ["Al", 6.108, 6.095, 19.197], ["Al", 3.712, 2.619, 19.158], ["Al", 3.658, 7.711, 19.202], ["Al", 1.234, 4.337, 19.179], ["Al", 6.192, 0.896, 19.167], ["Ir", 7.35, 5.162, 21.352], ["Ir", 4.954, 1.742, 21.343], ["Ir", 4.914, 6.909, 21.338], ["Ir", 2.458, 3.438, 21.33], ["Ir", 0.048, -0.006, 21.32], ["Al", 4.918, 4.31, 21.331], ["Al", 2.487, 0.868, 21.323], ["Al", 2.462, 6.029, 21.333], ["Al", 7.379, 2.579, 21.291], ["Al", 7.371, 7.772, 21.336], ["Ir", 6.14, 3.443, 23.45], ["Ir", 6.143, 8.63, 23.436], ["Ir", 3.69, 5.172, 23.436], ["Ir", 1.252, 1.71, 23.434], ["Ir", 8.584, 6.903, 23.438], ["Al", 3.699, 2.582, 23.454], ["Al", 3.695, 7.768, 23.461], ["Al", 1.246, 4.302, 23.46], ["Al", 6.145, 0.858, 23.456], ["Al", 6.138, 6.033, 23.462], ["C", 5.204, 8.096, 17.603], ["Al", 2.545, 6.051, 17.107], ["Al", 7.348, 2.644, 17.07], ["C", 5.84, 7.34, 16.577], ["Ir", 2.43, 3.52, 17.089], ["C", 0.857, 0.226, 16.264], ["Ir", 4.963, 1.818, 17.101], ["C", 1.619, 0.25, 17.515], ["C", 2.5, 7.782, 16.139], ["Al", 4.876, 4.452, 17.066], ["Al", 7.832, 7.976, 17.093], ["Ir", 7.307, 5.382, 17.07]]}, "run_times": ["r²SCAN relaxation of a bulk crystal, in our DFT code (2 atoms): 9 s on 16 vCPUs (AMD EPYC).", "r²SCAN relaxation of the bulk crystals on their common plane lattice, in our DFT code (2 atoms): 13 s on 16 vCPUs (Intel Xeon).", "search for the stack's forms with the learned potentials PET-MAD-XS and PET-MAD, 7 runs (105 to 113 atoms): 1,545 to 3,682 s each on 16 vCPUs (AMD EPYC).", "r²SCAN relaxation of the stack, in our DFT code, 14 runs (105 to 113 atoms): 219 to 1,449 s each on 16 vCPUs (AMD EPYC, Intel Xeon).", "r²SCAN single point of a strained bulk crystal, in our DFT code (2 atoms): 19 s on 16 vCPUs (AMD EPYC).", "r²SCAN single point, in our DFT code, 3 runs (111 atoms): 601 to 1,086 s each on 32 vCPUs (AMD EPYC, AMD EPYC 9755).", "search for the weakest cut with the learned potentials PET-MAD-XS and PET-MAD, 2 runs (111 atoms): 271 to 393 s each on 16 vCPUs (AMD EPYC).", "r²SCAN relaxation of one of the parted halves, in our DFT code, 12 runs (50 to 61 atoms): 88 to 878 s each on 16 vCPUs (AMD EPYC, Intel Xeon).", "r²SCAN single point, in our DFT code, 2 runs (50 to 61 atoms): 753 to 1,279 s each on 16 vCPUs (Intel Xeon).", "PBEsol relaxation of a bulk crystal, in our DFT code (2 atoms): 21 s on 16 vCPUs (Intel Xeon).", "PBEsol single point, in our DFT code, 2 runs (50 to 61 atoms): 252 to 695 s each on 16 vCPUs (AMD EPYC, Intel Xeon).", "RPBE relaxation of a bulk crystal, in our DFT code (2 atoms): 15 s on 16 vCPUs (AMD EPYC).", "RPBE single point, in our DFT code, 2 runs (50 to 61 atoms): 351 to 812 s each on 16 vCPUs (Intel Xeon).", "PBEsol single point, in our DFT code (111 atoms): 27 s on one H100.", "RPBE single point, in our DFT code (111 atoms): 36 s on one H100.", "r²SCAN transmission in our DFT code, 4 runs (211 atoms): 93 to 534 s each on one H100.", "PBEsol transmission in our DFT code (211 atoms): 68 s on one H100.", "LAK transmission in our DFT code (211 atoms): 100 s on one H100.", "PBEsol+SOC transmission in our DFT code (211 atoms): 304 s on one H100."]}